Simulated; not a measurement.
{"formula": "HfZrTiIn", "space_group": "P4/nmm", "property": "electric field gradients and quadrupole couplings", "method": {"name": "r²SCAN", "program": "dft", "known_error": "In our tests on 74 crystals, none a known magnet or with a U, 83 quadrupole couplings lay typically 10% from the measured ones, but small ones can be far off, and in four salts with nearly degenerate d orbitals Fe's Mössbauer splittings were mostly 1.6 to 3 times too large."}, "notes": ["The gradients are for atoms at rest. Vzz is the tensor's principal value of largest size. A coupling is the size of eQVzz/h, for the isotope's tabulated quadrupole moment Q (Stone, IAEA, INDC(NDS)-0833, 2021).", "Spin–orbit coupling is left out, which can move the gradients at and beside Hf and In. In our tests it moved some heavy elements' by next to nothing, and Bi's in Bi₂Se₃ by over half.", "The gradients are those of the magnetic state, whose order, uneven filling of the orbitals or slight distortion can give a site a gradient or an asymmetry that the structure's symmetry forbids. Where it makes a site's atoms differ, the largest is given. An NQR line leaves out the hyperfine field of that order, which would split it."], "caution": "Some of these results are doubtful; see the notes after them.", "structure": {"origin_choice": 2, "cell": {"a": 4.267, "c": 9.195}, "sites": [["Hf", "2a", 0.75, 0.25, 0], ["Zr", "2c", 0.25, 0.25, 0.2565], ["Ti", "2b", 0.75, 0.25, 0.5], ["In", "2c", 0.25, 0.25, 0.7379]], "relaxed_in": "r²SCAN", "starting_structure": "a calculated one from the Alexandria database"}, "values": {"sites": {"Hf": {"Vzz_1e21_V_per_m2": 3.24, "asymmetry": 0.07, "isotope": "177Hf", "quadrupole_coupling_size_MHz": 264, "highest_NQR_line_MHz": 56.6}, "Zr": {"Vzz_1e21_V_per_m2": -8.48, "asymmetry": 0.01, "isotope": "91Zr", "quadrupole_coupling_size_MHz": 36.1, "highest_NQR_line_MHz": 10.8}, "Ti": {"Vzz_1e21_V_per_m2": 0.99, "asymmetry": 0.1, "isotope": "49Ti", "quadrupole_coupling_size_MHz": 5.9, "highest_NQR_line_MHz": 1.26}, "In": {"Vzz_1e21_V_per_m2": 5.06, "asymmetry": 0.02, "Vzz_axis": "along c", "isotope": "115In", "quadrupole_coupling_size_MHz": 94.5, "highest_NQR_line_MHz": 15.8}}}, "ground_state": {"method": "r²SCAN", "program": "dft", "energy_above_hull_meV_per_atom": 52, "magnetic_order": "antiferromagnetic"}, "notes_on_the_results": {"notes": ["By Löwdin's projections, In's p orbital along the axis of Vzz holds 0.92 electrons, and the two across it 0.91 each on average. These counts move charge from anions to cations, so they compare only between sites with like neighbours, and to about 0.03 electron. In our tests an imbalance of under 0.2 electron followed the gradient poorly.", "At Hf, Zr and Ti, a coarser mesh of k-points may change the gradient by up to a quarter, or by 0.04 × 10²¹ V/m² where it is small.", "The remaining notes are on the crystal's structure and ground state.", "DFT often gives a metal weak moments that the real one lacks, so this one's may not be real.", "In its magnetic order, a distortion strains the crystal by up to 0.3% and shifts atoms by up to 0.01 Å, which is averaged out in the structure that is given."]}, "run_times": {"this_property": ["r²SCAN single point with electric field gradients, 2 runs (16 atoms, spin-polarised): 94 s (252 k-points) and 3.1 min (550 k-points) on 16 vCPUs (AMD EPYC).", "r²SCAN single point (16 atoms, 256 k-points, spin-polarised): 1.8 min on 16 vCPUs (AMD EPYC).", "Together these used 1.7 vCPU-hours."]}}